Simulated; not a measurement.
{"formula": "KSc5S8", "space_group": "C2/m", "property": "refractive index and optical absorption", "method": {"name": "r²SCAN by independent particles, moved to HSE06's gap, without excitons, local fields, phonons or spin–orbit coupling", "program": "dft", "known_error": "In our tests on 54 crystals with direct gaps over 1.2 eV, it missed the refractive index measured below the gap by 3% on average, while Abbe numbers were about a quarter too high, and absorption near the edge was often only half the measured."}, "notes": ["The onsets share the error of HSE06's gap. In our tests on 150 semiconductors to which it gave 1 to 4 eV, HSE06 missed the measured gap by 0.3 eV on average, and was up to about 1 eV too narrow in ionic ones.", "Coordinates of k are in the reciprocal axes of the conventional cell.", "The remaining notes are on the crystal's structure and ground state.", "The gap in r²SCAN is typically 20 to 30% too narrow, by our tests."], "values": {"refractive_index_at_long_wavelengths": 2.44, "electronic_permittivity": 5.97, "refractive_index_at_589_nm": 2.63, "refractive_index_at_589_nm_by_polarisation": {"at 16° from c": 2.55, "at 31° from a": 2.64, "along b": 2.71}, "birefringence_at_long_wavelengths": 0.115, "birefringence_at_589_nm": 0.156, "abbe_number": null, "onset_of_direct_absorption_at_1_per_μm_eV": 3.04, "onset_above_band_gap_eV": 0.53, "onset_of_direct_absorption_at_10_per_μm_eV": 3.38, "direct_absorption_at_589_nm_per_μm": 0, "efficiency_of_an_ideal_solar_cell_0.5_μm_thick_by_direct_absorption_percent": 4.7}, "structure": {"cell": {"a": 19.142, "b": 3.733, "c": 9.166, "beta": 104.95}, "sites": [["K", "2a", 0, 0, 0], ["Sc", "2d", 0, 0.5, 0.5], ["Sc", "4i", 0.1555, 0, 0.4562], ["Sc", "4i", 0.2042, 0, 0.8414], ["S", "4i", 0.0784, 0, 0.6481], ["S", "4i", 0.2674, 0, 0.3503], ["S", "4i", 0.3313, 0, 0.0094], ["S", "4i", 0.4188, 0, 0.6883]], "relaxed_in": "r²SCAN", "starting_structure": "a calculated one from the Alexandria database"}, "ground_state": {"method": "r²SCAN", "program": "dft", "energy_above_hull_meV_per_atom": 13, "magnetic_order": "none"}, "notes_on_the_results": {"notes": ["Every transition is moved up by 0.64 eV, which makes the least direct gap 2.70 eV, as in HSE06. The band gap in HSE06 is 2.52 eV, and without phonons nothing is absorbed between the two.", "The transition across r²SCAN's least direct gap, at a point near k = (0.2, 0, 0.01), is weak: its Kane energy 2|p|²/m is 0.01 eV, as a mean over polarisations. The first transition at that point whose mean Kane energy is 1 eV or more lies 0.77 eV higher.", "Direct absorption that is under 1 per μm, but can still matter in a thick piece, begins at the least direct gap of 2.70 eV.", "Some polarisation reaches 1 per μm at 2.87 eV, and at 3.19 eV all of them do, a spread of 0.32 eV. The first polarisation lies along b and the last at 4° from a, 90° apart. In between, the strongest absorption falls back to 1.2 per μm, at 3.01 eV.", "Up to 10 eV, the mean ε₂, smoothed by 0.1 eV, has peaks of 8.5 at 3.9 eV and 7.5 at 5.9 eV.", "The mean index rises by 0.1817 from 656 to 486 nm, for an Abbe number of 9.0, which doesn't count, since the crystal absorbs at or near those wavelengths.", "Sunlight (AM1.5G) offers 6.0 mA/cm² above the band gap of 2.52 eV, of which a film 500 nm thick on a mirror, with no reflection at its front, absorbs 2.3 by direct transitions. With only the radiative loss of a perfect absorber with that gap, a film's efficiency would be 4.7%."]}, "run_times": {"this_property": ["HSE06 single point with band energies (14 atoms, 36 k-points, bands at 4 k-points): 34 s on 16 vCPUs (Intel Xeon).", "r²SCAN single point with independent-particle optics (14 atoms, 60 k-points, 141 bands, k·p interpolation between the k-points): 1.8 min on 4 vCPUs (Intel Xeon).", "r²SCAN single point with independent-particle optics (14 atoms, 60 k-points, 1 k-point for the optics, 49 empty bands): 52 s on 4 vCPUs (Intel Xeon).", "Together these used 20 vCPU-minutes."]}}